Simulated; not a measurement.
{"formula": "MgI2", "space_group": "R-3m", "property": "Bader charges", "method": {"name": "r²SCAN+rVV10, with Bader's analysis of the density", "program": "our DFT code", "known_error": "In our tests on over 100 crystals, our DFT code's and VASP's mean charges of an element differed by 0.01 e in the median, and by about 0.3 e at most, in perchlorates, where our DFT code's match a calculation with all the electrons."}, "notes": ["A Bader charge is not an oxidation state: in a salt it's usually smaller, and in an alloy it also counts how the atoms share the space.", "Our own script averages the atoms' charges, and gives any maximum of the density on a bond between two like atoms of a non-metal or metalloid to those atoms.", "The values leave out spin–orbit coupling.", "The remaining notes are on the crystal's structure and ground state.", "The gap of a halide in r²SCAN+rVV10 is typically 25 to 35% too narrow, by our tests.", "With spin–orbit coupling a gap in r²SCAN+rVV10 is usually too narrow, so it needn't be nearer the real one than the gap without."], "structure": {"cell": {"a": 4.154, "c": 20.704}, "sites": [["Mg", "3a", 0, 0, 0], ["I", "6c", 0, 0, 0.2527]], "relaxed_in": "r²SCAN+rVV10", "starting_structure": "a calculated one from the Alexandria database"}, "values": {"mean_charges_e": {"Mg": 1.68, "I": -0.84}, "mean_basin_volumes_Å3": {"Mg": 6.5, "I": 48.1}}, "ground_state": {"method": "r²SCAN+rVV10", "program": "our DFT code", "energy_above_hull_meV_per_atom": 0, "magnetic_order": "none"}, "notes_on_the_results": {"notes": ["The remaining notes are on the crystal's structure and ground state.", "The crystal's relaxation began in space group C2/m with 3 atoms in the primitive cell, and ended within 0.03 Å of the higher symmetry of space group R-3m."]}, "run_times": {"this_property": ["Our DFT code, r²SCAN+rVV10 single point with Bader charges (3 atoms, 405 k-points): 16 s on 4 vCPUs (Intel Xeon)."]}}